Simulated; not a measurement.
{"formula": "La2NiSn2", "space_group": "C2/m", "property": "band gap", "method": {"name": "HSE06, without phonons or spin–orbit coupling", "program": "dft", "known_error": "In our tests HSE06 closed several narrow gaps, of up to 0.3 eV, and an optical one of 0.75 eV. A zero can also be false where the real crystal has a lower symmetry."}, "structure": {"cell": {"a": 11.703, "b": 4.461, "c": 11.912, "beta": 117.7}, "sites": [["La", "4i", 0.0915, 0, 0.3898], ["La", "4i", 0.298, 0, 0.8556], ["Ni", "4i", 0.4443, 0, 0.1983], ["Sn", "4i", 0.0488, 0, 0.9095], ["Sn", "4i", 0.3737, 0, 0.3782]], "relaxed_in": "r²SCAN", "starting_structure": "a calculated one from the Alexandria database"}, "values": {"band_gap_eV": 0.0, "band_gap_with_spin_orbit_eV": null}, "ground_state": {"method": "r²SCAN", "program": "dft", "energy_above_hull_meV_per_atom": 31, "band_gap_eV": 0.0, "band_gap_with_spin_orbit_eV": 0.0, "magnetic_order": "none"}, "notes_on_the_results": {"notes": ["HSE06 with spin–orbit coupling wasn't run, since so plain a metal would have no gap with it either."]}, "run_times": {"this_property": ["HSE06 single point with band energies (10 atoms, 64 k-points, bands at 12 k-points): 55 s on 16 vCPUs (AMD EPYC)."]}}